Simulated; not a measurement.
{"formula": "Ra3Cu2H8", "space_group": "R-3m", "property": "refractive index and optical absorption", "method": {"name": "r²SCAN by independent particles, moved to HSE06's gap, without excitons, local fields, phonons or spin–orbit coupling", "program": "dft", "known_error": "In our tests on 54 crystals with direct gaps over 1.2 eV, it missed the refractive index measured below the gap by 3% on average, while Abbe numbers were about a quarter too high, and absorption near the edge was often only half the measured."}, "notes": ["The onsets share the error of HSE06's gap. In our tests on 80 compounds of Cu or Ag, HSE06 missed the measured gap by 0.35 eV on average, and was usually too narrow.", "Coordinates of k are in the reciprocal axes of the conventional cell.", "The remaining notes are on the crystal's structure and ground state.", "Nearly all the compounds of Ra from which the hull is built are copies of like elements' compounds, so a missing competing phase is likelier than usual.", "The gap in r²SCAN is typically 20 to 30% too narrow, by our tests."], "values": {"refractive_index_at_long_wavelengths": 2.24, "electronic_permittivity": 5.01, "refractive_index_at_589_nm": 2.4, "refractive_index_at_589_nm_by_polarisation": {"across c": 2.39, "along c": 2.41}, "birefringence_at_long_wavelengths": 0.007, "birefringence_at_589_nm": 0.014, "abbe_number": 9.1, "onset_of_direct_absorption_at_1_per_μm_eV": 3.22, "onset_above_band_gap_eV": 0.41, "onset_of_direct_absorption_at_10_per_μm_eV": 3.3, "direct_absorption_at_589_nm_per_μm": 0, "efficiency_of_an_ideal_solar_cell_0.5_μm_thick_by_direct_absorption_percent": 2.3}, "structure": {"cell": {"a": 5.596, "c": 22.714}, "sites": [["Ra", "3a", 0, 0, 0], ["Ra", "6c", 0, 0, 0.2134], ["Cu", "6c", 0, 0, 0.4103], ["H", "6c", 0, 0, 0.339], ["H", "18h", 0.1602, 0.8398, 0.5636]], "relaxed_in": "r²SCAN", "starting_structure": "a guess, made by putting other elements into another crystal's structure, with its cell estimated from like compounds, by learned potentials and a fit to DFT's volumes"}, "ground_state": {"method": "r²SCAN", "program": "dft", "energy_above_hull_meV_per_atom": 0, "magnetic_order": "none"}, "notes_on_the_results": {"notes": ["Every transition is moved up by 0.80 eV, which makes the least direct gap 3.22 eV, as in HSE06. The band gap in HSE06 is 2.81 eV, and without phonons nothing is absorbed between the two.", "The transition across r²SCAN's least direct gap, at a point near k = (0.21, 0.4, 1), is allowed: its Kane energy 2|p|²/m is 1.05 eV, as a mean over polarisations (0.32 across c and 2.5 along c).", "The polarisations' onsets lie close together: their spread, from where one reaches 1 per μm to where all do, is 0.01 eV.", "Up to 10 eV, the mean ε₂, smoothed by 0.1 eV, has peaks of 5.4 at 3.6 eV, 5.5 at 4.0 eV, 4.2 at 6.6 eV and 3.8 at 8.8 eV.", "Sunlight (AM1.5G) offers 3.0 mA/cm² above the band gap of 2.81 eV, of which a film 500 nm thick on a mirror, with no reflection at its front, absorbs 1.0 by direct transitions. With only the radiative loss of a perfect absorber with that gap, a film's efficiency would be 2.3%. With so indirect a gap a real film also absorbs with a phonon's help, as silicon does, and could be far more efficient."]}, "run_times": {"this_property": ["HSE06 single point with band energies (13 atoms, 49 k-points, bands at 7 k-points): 34 s on 16 vCPUs (Intel Xeon).", "r²SCAN single point with independent-particle optics, 2 runs (13 atoms, 108 k-points): 24 s (1 k-point for the optics, 35 empty bands) and 11 min (58 empty bands, k·p interpolation between the k-points) on 4 vCPUs (Intel Xeon).", "Together these used 56 vCPU-minutes."]}}